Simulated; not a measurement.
{"formula": "Ag2HgSiTe2Se2", "space_group": "Fmm2", "property": "phonon spectrum", "method": {"name": "harmonic phonons by finite displacements in r²SCAN+rVV10", "program": "Our DFT code for the forces and phonopy 4.13 for the interpolation, with our own scripts for the force constants and sums", "known_error": "In our tests of r²SCAN, 11 of 136 crystals with a measured structure had an imaginary mode, and in 7 crystals whose lowest mode was at 20i to 73i cm⁻¹, VASP's lay within 9 cm⁻¹ of it."}, "notes": ["The force constants are from frozen waves at 5 distinct wavevectors, on a superlattice that is at least 12 Å across. The softest waves were calculated again with more k-points.", "The band gap in r²SCAN+rVV10 is too small for Born charges, so the LO–TO splitting is left out near Γ, and the top of each band of modes may be too low. So may the highest frequency, and any gap between the bands may be too wide or not be real.", "The zone's boundary is listed only where a wave doubles the cell.", "The dispersion's lines are in the reciprocal axes of the conventional cell, and run from Γ up to the wave that doubles the primitive cell. A point with * is interpolated, which is least sure for the lowest branches, and can make a real mode imaginary. Without the LO–TO splitting, its longitudinal modes may be too low at ζ = 0, and any interpolated point is less sure.", "A negative frequency is an imaginary one.", "Wavevectors q are in the reciprocal axes of the conventional cell.", "The values leave out spin–orbit coupling.", "The remaining notes are on the crystal's structure and ground state.", "r²SCAN+rVV10 puts Cu's and Ag's filled d levels too high, so such a compound's gap is typically 0.6 to 1.1 eV too narrow, and can close."], "caution": "Some of these results are doubtful; see the notes after them.", "values": {"has_imaginary_modes": true, "most_imaginary_frequency_cm-1": -16, "most_imaginary_at": "Γ", "highest_frequency_cm-1": 402, "optical_frequencies_at_gamma_cm-1": [-16, 21, 32, 40, 58, 62, 84, 114, 114, 133, 133, 136, 141, 146, 157, 170, 178, 188, 324, 378, 383], "frequencies_at_zone_boundary_cm-1": {"q = (0, 0, 1)": [-9, 10, 20, 23, 30, 33, 56, 59, 81, 94, 96, 121, 131, 137, 139, 143, 146, 153, 170, 171, 187, 332, 383, 390], "q = (0, 1, 0)": [9, 17, 26, 26, 33, 41, 46, 58, 88, 93, 106, 114, 130, 134, 136, 139, 149, 149, 166, 177, 192, 330, 390, 402], "q = (1, 0, 0)": [15, 16, 24, 25, 31, 40, 46, 50, 86, 88, 116, 119, 124, 128, 136, 137, 151, 159, 169, 174, 191, 340, 387, 390], "q = (1/2, 1/2, 1/2)": [17, 21, 26, 30, 33, 50, 57, 58, 81, 84, 107, 111, 127, 130, 137, 147, 151, 152, 173, 174, 187, 334, 370, 393]}, "dispersion_cm-1": {"(ζ, 0, 0)": {"ζ = 0": [-16, 0, 0, 0, 21, 32, 40, 58, 62, 84, 114, 114, 133, 133, 136, 141, 146, 157, 170, 178, 188, 324, 378, 383], "ζ = 1/4*": [-13, 10, 21, 23, 29, 32, 36, 59, 61, 84, 113, 117, 131, 132, 137, 141, 148, 157, 170, 178, 188, 327, 373, 385], "ζ = 1/2*": [6, 19, 22, 30, 36, 36, 47, 52, 69, 83, 112, 120, 130, 131, 136, 140, 152, 156, 170, 177, 190, 334, 370, 387], "ζ = 3/4*": [4, 22, 25, 27, 35, 43, 44, 50, 80, 86, 114, 120, 126, 129, 136, 138, 152, 157, 169, 175, 190, 338, 381, 388], "ζ = 1": [15, 16, 24, 25, 31, 40, 46, 50, 86, 88, 116, 119, 124, 128, 136, 137, 151, 159, 169, 174, 191, 340, 387, 390]}, "(0, ζ, 0)": {"ζ = 0": [-16, 0, 0, 0, 21, 32, 40, 58, 62, 84, 114, 114, 133, 133, 136, 141, 146, 157, 170, 178, 188, 324, 378, 383], "ζ = 1/4*": [-13, 10, 18, 27, 30, 32, 46, 58, 63, 84, 110, 116, 130, 132, 135, 143, 149, 154, 172, 177, 187, 326, 379, 386], "ζ = 1/2*": [0, 16, 29, 32, 32, 50, 53, 55, 69, 87, 102, 119, 126, 130, 140, 143, 146, 151, 173, 175, 187, 328, 382, 393], "ζ = 3/4*": [11, 17, 29, 31, 33, 45, 48, 58, 81, 91, 105, 116, 127, 129, 138, 146, 146, 148, 169, 177, 190, 330, 387, 399], "ζ = 1": [9, 17, 26, 26, 33, 41, 46, 58, 88, 93, 106, 114, 130, 134, 136, 139, 149, 149, 166, 177, 192, 330, 390, 402]}, "(0, 0, ζ)": {"ζ = 0": [-16, 0, 0, 0, 21, 32, 40, 58, 62, 84, 114, 114, 133, 133, 136, 141, 146, 157, 170, 178, 188, 324, 378, 383], "ζ = 1/4*": [-15, 9, 10, 20, 22, 29, 42, 59, 61, 86, 113, 116, 133, 134, 136, 141, 146, 156, 170, 177, 188, 326, 378, 384], "ζ = 1/2*": [-13, 16, 17, 23, 26, 31, 53, 58, 59, 90, 109, 118, 132, 137, 138, 140, 146, 155, 170, 175, 187, 328, 380, 387], "ζ = 3/4*": [-10, 15, 19, 22, 29, 33, 57, 59, 70, 94, 101, 120, 131, 137, 140, 142, 146, 154, 170, 173, 187, 331, 382, 389], "ζ = 1": [-9, 10, 20, 23, 30, 33, 56, 59, 81, 94, 96, 121, 131, 137, 139, 143, 146, 153, 170, 171, 187, 332, 383, 390]}}, "density_of_states": {"bin_width_cm-1": 25, "percent_of_modes": [11, 15, 8, 7, 8, 19, 11, 7, 0, 0, 0, 0, 0, 4, 2, 7, 0], "percent_imaginary": 0.7}, "mean_frequency_cm-1": null, "zero_point_energy_meV_per_atom": null, "vibrational_entropy_J_per_K_mol_atoms": null, "isochoric_heat_capacity_J_per_K_mol_atoms": null}, "structure": {"cell": {"a": 8.542, "b": 8.739, "c": 12.099}, "sites": [["Ag", "8b", 0.25, 0.25, 0], ["Hg", "4a", 0, 0, 0.2464], ["Si", "4a", 0, 0, 0.7229], ["Te", "8c", 0, 0.2215, 0.8571], ["Se", "8d", 0.2218, 0, 0.617]], "relaxed_in": "r²SCAN+rVV10", "starting_structure": "a calculated one from the Open Quantum Materials Database"}, "ground_state": {"method": "r²SCAN+rVV10", "program": "our DFT code", "energy_above_hull_meV_per_atom": 77, "magnetic_order": "none"}, "notes_on_the_results": {"notes": ["With so small a gap the electrons are smeared by 0.15 eV, as a metal's are, which can put some of them across it.", "There are imaginary modes at 2 of the 5 wavevectors that were calculated. The lowest calculated mode is 16i cm⁻¹ at Γ. It has 56% of its kinetic energy on Hg, 23% on Ag and 15% on Te, and moves the atoms mostly along a. Hg moves furthest. So the crystal would probably distort at 0 K, unless zero-point motion prevents it. Heat can make such a structure stable, which harmonic phonons can't show.", "The sums over the modes don't count as values, since they need every mode to be real. With every imaginary mode, which is 0.7% of all, taken as a real one of the same size, the sums over the zone give a mean frequency of 130 cm⁻¹, a zero-point energy of 24.3 meV per atom, and at 298 K an entropy of 46.3 and a heat capacity of 23.7 J/(K·mol of atoms). The lowest gap in the spectrum runs from 159 to 166 cm⁻¹."]}, "run_times": {"this_property": ["Our DFT code, r²SCAN+rVV10 single point, 101 runs: from 17 s (8 atoms, 480 k-points) to 2.4 min (16 atoms, 480 k-points) on 16 vCPUs (AMD EPYC), summing to 1.9 h.", "phonopy, phonon spectrum and thermal properties from given force constants (8 atoms): 1 s on 4 vCPUs (Intel Xeon).", "phonopy, phonon density of states from given force constants (8 atoms): 1 s on 4 vCPUs (Intel Xeon).", "phonopy, phonon dispersion from given force constants (8 atoms): 1 s on 4 vCPUs (Intel Xeon).", "Together these used 30 vCPU-hours."]}}